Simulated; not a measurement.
{"formula": "SrNbO3", "space_group": "Pnma", "property": "core-level shift in X-ray photoemission", "of": {"line": "Nb 3d", "reference": "niobium, in space group 229"}, "method": {"name": "r²SCAN without spin–orbit coupling, with a core electron lifted to the Fermi level on one atom in a supercell of 40 atoms, and the valence electrons relaxed (ΔSCF). Our own script subtracts the reference crystal's result", "program": "VASP 6.6.1", "known_error": "In our tests on 43 lines of metals it missed the measured shifts by 0.3 eV on average, and Pd's and Pt's in intermetallics were about 0.6 too high."}, "notes": ["A positive shift is a higher binding energy than the reference's. The initial-state part is from the level's depth in the ground state, and the screening part is positive where the hole is screened less well than in the reference. Satellites, vibrations and surfaces are left out.", "The level's depth is from the crystal's own cell, and the screening part from two runs of the supercell with the same settings, with the hole and without. There the hole's atom is a species of its own, and the others may have softer PAW files.", "The reference was calculated at its measured structure."], "structure": {"cell": {"a": 5.687, "b": 8.08, "c": 5.692}, "sites": [["Sr", "4c", 0.012, 0.25, 0.5003], ["Nb", "4a", 0, 0, 0], ["O", "4c", 0.4965, 0.25, 0.4683], ["O", "8d", 0.2241, 0.516, 0.2759]], "relaxed_in": "r²SCAN", "starting_structure": "a measured one from the Crystallography Open Database"}, "values": {"binding_energy_from_the_fermi_level_eV": 204.71, "binding_energy_shift_eV": 2.41, "initial_state_part_eV": 2.92, "screening_part_eV": -0.51, "counted_from": "the Fermi level", "reference_counted_from": "the Fermi level"}, "ground_state": {"method": "r²SCAN", "program": "our DFT code", "energy_above_hull_meV_per_atom": 0, "magnetic_order": "none"}, "run_times": {"this_property": ["VASP, r²SCAN ground state with its core levels, 2 runs: 19 s (1 atom, 23×23×23 k-mesh) and 5.9 min (20 atoms, 350 k-points) on 16 vCPUs (AMD EPYC).", "VASP, r²SCAN ΔSCF core-level binding energy from a ground state and a core-hole run, 2 runs: 7.2 min (27 atoms, 4×4×4 k-mesh) and 12 min (40 atoms, 48 k-points) on 16 vCPUs (AMD EPYC).", "Together these used 6.8 vCPU-hours.", "Its runs, timed or not, include those on its reference."]}}